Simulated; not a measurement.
{"formula": "Mg16CuAl12", "space_group": "Cm", "property": "electric field gradients and quadrupole couplings", "method": {"name": "r²SCAN", "program": "dft", "known_error": "In our tests on 74 crystals, 83 quadrupole couplings of various elements lay typically 10% from the measured ones, and within 25% four times in five, though small ones can be far off."}, "notes": ["The gradients are for atoms at rest. Vzz is the tensor's principal value of largest size. A coupling is the size of eQVzz/h, for the isotope's tabulated quadrupole moment Q (Stone, IAEA, INDC(NDS)-0833, 2021). A site's number counts its element's sites in the structure's order."], "caution": "Some of these results are doubtful; see the notes after them.", "structure": {"cell": {"a": 10.384, "b": 14.629, "c": 8.959, "beta": 124.55}, "sites": [["Mg", "2a", 0, 0, 0], ["Mg", "2a", 0.0095, 0, 0.356], ["Mg", "2a", 0.3156, 0, 0.0572], ["Mg", "2a", 0.3813, 0, 0.6878], ["Mg", "4b", 0.018, 0.3086, 0.6617], ["Mg", "4b", 0.0469, 0.3677, 0.3604], ["Mg", "4b", 0.2033, 0.2013, 0.0304], ["Mg", "4b", 0.3297, 0.3258, 0.3541], ["Mg", "4b", 0.3466, 0.3409, 0.7504], ["Mg", "4b", 0.4483, 0.1548, 0.9509], ["Cu", "2a", 0.6791, 0, 0.7058], ["Al", "2a", 0.6428, 0, 0.1772], ["Al", "2a", 0.8176, 0, 0.5433], ["Al", "4b", 0.0974, 0.0928, 0.7139], ["Al", "4b", 0.186, 0.1854, 0.5324], ["Al", "4b", 0.2302, 0.408, 0.9812], ["Al", "4b", 0.2695, 0.0912, 0.3372], ["Al", "4b", 0.4987, 0.3133, 0.1635]], "relaxed_in": "r²SCAN", "starting_structure": "a calculated one from the Alexandria database"}, "values": {"sites": {"Mg1": {"Vzz_1e21_V_per_m2": -0.56, "asymmetry": 0.41, "isotope": "25Mg", "quadrupole_coupling_size_MHz": 2.68, "highest_NQR_line_MHz": 0.779}, "Mg2": {"Vzz_1e21_V_per_m2": -0.1, "asymmetry": 0.3, "isotope": "25Mg", "quadrupole_coupling_size_MHz": 0.503, "highest_NQR_line_MHz": 0.148}, "Mg3": {"Vzz_1e21_V_per_m2": 0.43, "asymmetry": 0.82, "isotope": "25Mg", "quadrupole_coupling_size_MHz": 2.06, "highest_NQR_line_MHz": 0.562}, "Mg4": {"Vzz_1e21_V_per_m2": 0.23, "asymmetry": 0.53, "isotope": "25Mg", "quadrupole_coupling_size_MHz": 1.13, "highest_NQR_line_MHz": 0.323}, "Mg5": {"Vzz_1e21_V_per_m2": -0.53, "asymmetry": 0.84, "isotope": "25Mg", "quadrupole_coupling_size_MHz": 2.57, "highest_NQR_line_MHz": 0.697}, "Mg6": {"Vzz_1e21_V_per_m2": 0.59, "asymmetry": 0.97, "isotope": "25Mg", "quadrupole_coupling_size_MHz": 2.82, "highest_NQR_line_MHz": 0.749}, "Mg7": {"Vzz_1e21_V_per_m2": -0.41, "asymmetry": 0.57, "isotope": "25Mg", "quadrupole_coupling_size_MHz": 1.99, "highest_NQR_line_MHz": 0.565}, "Mg8": {"Vzz_1e21_V_per_m2": 0.2, "asymmetry": 0.99, "isotope": "25Mg", "quadrupole_coupling_size_MHz": 0.975, "highest_NQR_line_MHz": 0.258}, "Mg9": {"Vzz_1e21_V_per_m2": -0.54, "asymmetry": 0.99, "isotope": "25Mg", "quadrupole_coupling_size_MHz": 2.6, "highest_NQR_line_MHz": 0.689}, "Mg10": {"Vzz_1e21_V_per_m2": -0.51, "asymmetry": 0.97, "isotope": "25Mg", "quadrupole_coupling_size_MHz": 2.44, "highest_NQR_line_MHz": 0.65}, "Cu": {"Vzz_1e21_V_per_m2": -1.46, "asymmetry": 0.66, "Vzz_axis": "at 12° to its shortest bond (to Al)", "isotope": "63Cu", "quadrupole_coupling_size_MHz": 7.77, "highest_NQR_line_MHz": 4.16}, "Al1": {"Vzz_1e21_V_per_m2": -0.32, "asymmetry": 0.29, "isotope": "27Al", "quadrupole_coupling_size_MHz": 1.14, "highest_NQR_line_MHz": 0.337}, "Al2": {"Vzz_1e21_V_per_m2": -0.73, "asymmetry": 0.26, "isotope": "27Al", "quadrupole_coupling_size_MHz": 2.57, "highest_NQR_line_MHz": 0.762}, "Al3": {"Vzz_1e21_V_per_m2": 0.46, "asymmetry": 0.82, "isotope": "27Al", "quadrupole_coupling_size_MHz": 1.65, "highest_NQR_line_MHz": 0.449}, "Al4": {"Vzz_1e21_V_per_m2": 0.52, "asymmetry": 0.73, "isotope": "27Al", "quadrupole_coupling_size_MHz": 1.85, "highest_NQR_line_MHz": 0.511}, "Al5": {"Vzz_1e21_V_per_m2": -0.36, "asymmetry": 0.75, "isotope": "27Al", "quadrupole_coupling_size_MHz": 1.28, "highest_NQR_line_MHz": 0.352}, "Al6": {"Vzz_1e21_V_per_m2": -0.51, "asymmetry": 0.51, "isotope": "27Al", "quadrupole_coupling_size_MHz": 1.81, "highest_NQR_line_MHz": 0.519}, "Al7": {"Vzz_1e21_V_per_m2": -0.33, "asymmetry": 0.68, "isotope": "27Al", "quadrupole_coupling_size_MHz": 1.17, "highest_NQR_line_MHz": 0.326}}}, "ground_state": {"method": "r²SCAN", "program": "dft", "energy_above_hull_meV_per_atom": 22, "magnetic_order": "none"}, "notes_on_the_results": {"notes": ["At Cu, a coarser mesh of k-points changes the gradient by 13%.", "By Löwdin's projections, Cu's d orbitals hold 9.79 electrons, and dxy + dx²−y² − (dxz + dyz)/2 − dz² is +0.04, with z along the axis of Vzz. These counts move charge from anions to cations, so they compare only between sites with like neighbours, and to about 0.03 electron. A positive imbalance makes Vzz more positive, but uneven p orbitals, which aren't counted, often outweigh it.", "At Mg1, Mg2, Mg3, Mg4, Mg5, Mg6, Mg7, Mg8, Mg9, Mg10, Al1, Al2, Al3, Al4, Al5, Al6 and Al7, a coarser mesh of k-points may change the gradient by up to a quarter, or by 0.04 × 10²¹ V/m² where it is small.", "Where the asymmetry is near 1, Vzz's sign and axis say little."]}, "run_times": {"this_property": ["r²SCAN single point with electric field gradients, 2 runs (29 atoms): 26 s (96 k-points) and 43 s (192 k-points) on 16 vCPUs (AMD EPYC).", "r²SCAN single point (29 atoms, 180 k-points): 41 s on 16 vCPUs (AMD EPYC).", "Together these used 29 vCPU-minutes."]}}